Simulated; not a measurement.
{"formula": "YBi2TaO7", "space_group": "Imma", "property": "relaxed structure and formation energy", "method": {"name": "r²SCAN", "program": "dft", "known_error": "On oxides and halides in our tests, it missed measured formation enthalpies by 0.07 eV per atom and volumes by 1% on average. Its competing phases and elements may have used any of our builds. Put on one zero, their energies agreed within 0.13 meV per atom in nine of ten, but about one magnetic run in fifty ended in another state."}, "notes": ["A learned potential took the relaxation's first steps, and DFT finished it. No distortion of lower symmetry was looked for, except any that an order of spins or orbitals brings, so the crystal may be unstable against one.", "The values with spin–orbit coupling rest on a further run, with no atom moved. All the others leave it out. In our tests on four compounds of Pb, formation energies lay 0.12 eV per atom below measured enthalpies on average without the coupling, and 0.03 below with it.", "The hull is built from a list of measured and predicted phases of these elements, in the same method. Most of those were relaxed by a learned potential and then loosely by DFT, which in a few left the potential's cell as it was.", "In our tests the cohesive energies of 22 transition metals missed by 0.4 eV per atom on average, and a compound carries its elements' errors in proportion.", "Without spin–orbit coupling, which lowers free atoms of Tl, Pb, Bi and Po, the cohesive energy is too high.", "A label such as Bi1 counts that element's sites, in the structure's order.", "Our list of phases has no other structure of this formula, so none was compared.", "The relaxed crystal is itself among the listed phases, one from the Materials Project.", "With spin–orbit coupling a gap in r²SCAN is usually too narrow, so it needn't be nearer the real one than the gap without."], "values": {"formation_energy_eV_per_atom": -2.451, "energy_above_hull_meV_per_atom": 76, "cohesive_energy_eV_per_atom": 5.77, "band_gap_eV": 2.68, "gap_is_direct": false, "least_direct_gap_eV": 2.83, "density_g_per_cm3": 8.43, "volume_Å3_per_atom": 14.33, "magnetic_order": "none", "formation_energy_with_spin_orbit_eV_per_atom": -2.355, "band_gap_with_spin_orbit_eV": 2.09, "least_direct_gap_with_spin_orbit_eV": 2.23, "dimensions_of_bonding": 3, "is_polar": false, "nearest_neighbours_Å": {"Ta–O": 1.93, "Y–O": 2.24, "Bi–O": 2.3}, "neighbours": {"Y": "6 O (2 at 2.24 and 4 at 2.31 Å) [YO₆ octahedron, angles 75 to 105°]", "Bi1": "8 O (2 at 2.38, 2 at 2.45 and 4 at 2.71 Å)", "Bi2": "6 O (2 at 2.30 and 4 at 2.45 Å)", "Ta": "6 O (2 at 1.93 and 4 at 2.00 Å) [TaO₆ octahedron, angles 87 to 93°]", "O1": "2 Y at 2.24 Å and 2 Bi at 2.45 Å", "O2": "2 Ta at 1.93 Å (168° apart)", "O3": "4 Bi (2 at 2.30 and 2 at 2.38 Å)", "O4": "1 Ta at 2.00 Å, 1 Y at 2.31 Å and 2 Bi at 2.45 and 2.71 Å"}, "shortest_distances_of_other_pairs_Å": {"Y–Y": 3.8, "Bi–Bi": 3.8, "Bi–Ta": 3.8, "Y–Bi": 3.82, "Y–Ta": 3.82, "Ta–Ta": 3.84}, "lowest_mixture_of_other_formulas": [{"formula": "YTaO4", "space_group": "P2/c", "share_of_atoms": 0.545, "formation_energy_eV_per_atom": -3.563, "structure_is_from": "the Materials Project"}, {"formula": "Bi2O3", "space_group": "P2_1/c", "share_of_atoms": 0.455, "formation_energy_eV_per_atom": -1.284, "structure_is_from": "the Materials Project"}], "energy_above_that_mixture_meV_per_atom": 76}, "structure": {"cell": {"a": 7.599, "b": 7.675, "c": 10.812}, "sites": [["Y", "4c", 0.25, 0.25, 0.25], ["Bi", "4a", 0, 0, 0], ["Bi", "4d", 0.25, 0.25, 0.75], ["Ta", "4b", 0, 0, 0.5], ["O", "4e", 0, 0.25, 0.1406], ["O", "4e", 0, 0.25, 0.5191], ["O", "4e", 0, 0.25, 0.8691], ["O", "16j", 0.1918, 0.0119, 0.3734]], "relaxed_in": "r²SCAN", "before_relaxation": {"source": "a calculated one from the Materials Project", "space_group": "Imma", "cell": {"a": 7.667, "b": 7.717, "c": 10.915}, "sites": [["Y", "4c", 0.25, 0.25, 0.25], ["Bi", "4a", 0, 0, 0], ["Bi", "4d", 0.25, 0.25, 0.75], ["Ta", "4b", 0, 0, 0.5], ["O", "4e", 0, 0.25, 0.1408], ["O", "4e", 0, 0.25, 0.5166], ["O", "4e", 0, 0.25, 0.8691], ["O", "16j", 0.1917, 0.011, 0.3734]]}}, "notes_on_the_results": {"notes": ["Through its 6 O, Y shares edges with 6 Bi, and corners with 2 Y (Y–O–Y 116°) and 4 Ta. Through its 8 O, Bi1 shares edges with 4 Y, 6 Bi and 2 Ta. Through its 6 O, Bi2 shares edges with 2 Y and 4 Bi, and corners with 2 Bi (Bi–O–Bi 112°) and 4 Ta. Through its 6 O, Ta shares edges with 2 Bi, and corners with 4 Y, 4 Bi and 2 Ta (Ta–O–Ta 168°).", "The formation energy is relative to hcp Y (ferromagnetic in r²SCAN, unlike the real metal; the moments lower that metal by about 40 meV per Y atom), rhombohedral Bi, bcc Ta and O₂ molecules.", "No moments survive from a start with parallel spins.", "The band gap is indirect, from a point near k = (0, 0.33, 0) to the zone-boundary point k = (0.5, 0, 0.5). The least direct gap lies at the zone-boundary point k = (0.5, 0, 0.5). Here k is in the reciprocal axes of the conventional cell.", "Without spin–orbit coupling, a wide gap in r²SCAN of an oxide of Bi is typically within about 10% of the measured edge of absorption."]}, "run_times": {"relaxation_and_ground_state": ["The learned potential PET-MAD, first guess at the structure, which DFT may not use (22 atoms): 21 s on 4 vCPUs (AMD EPYC).", "r²SCAN single point, 3 runs (22 atoms): from 11 s (3×3×3 k-mesh) to 22 s (5×5×5 k-mesh) on 4 vCPUs (AMD EPYC), summing to 48 s.", "r²SCAN relaxation (22 atoms, 3×3×3 k-mesh, 5 steps): 17 s on 4 vCPUs (AMD EPYC).", "r²SCAN single point with band energies, 2 runs (22 atoms, 3×3×3 k-mesh): 8 s (bands at 36 k-points) and 11 s (bands at 56 k-points) on 16 vCPUs (AMD EPYC).", "r²SCAN single point with band energies (22 atoms, 3×3×3 k-mesh, bands at 22 k-points): 21 s on 4 vCPUs (AMD EPYC).", "r²SCAN+SOC single point with band energies, 2 runs (22 atoms, 3×3×3 k-mesh): 11 s (bands at 10 k-points) and 16 s (with a search for the band edges over many further k-points) on 16 vCPUs (AMD EPYC).", "Together these used 19 vCPU-minutes."]}}